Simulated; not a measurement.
{"formula": "AgNiO2", "space_group": "R-3m", "property": "Raman spectrum", "method": {"name": "harmonic modes at Γ, from force constants by displacements in r²SCAN+U", "program": "The DFT code, with our own scripts for the modes and their symmetries", "known_error": "In our tests on 8 metals, half of 23 measured Raman lines were met within 2.1%, but three were 13 to 15% off."}, "notes": ["Only a few kinds of bond are examined in naming a mode's motion, so it may also stretch others.", "The lines' areas aren't calculated.", "Scattering by magnons is left out.", "The k-points can move a metal's low modes far: in our tests a denser mesh raised one by half in one metal, and made a large imaginary one real in another.", "Wavevectors q are in the reciprocal axes of the conventional cell.", "The remaining notes are on the crystal's structure and ground state.", "r²SCAN+U can choose the wrong magnetic order, or give one to a crystal that really has none."], "caution": "Some of these results are doubtful; see the notes after them.", "structure": {"cell": {"a": 2.946, "c": 18.313}, "sites": [["Ag", "3a", 0, 0, 0], ["Ni", "3b", 0, 0, 0.5], ["O", "6c", 0, 0, 0.1124]], "relaxed_in": "r²SCAN+U (U = 2.4 eV on Ni)", "starting_structure": "a measured one from the Crystallography Open Database"}, "values": {"lines_allowed_by_symmetry": 2, "strongest_line_cm-1": null, "strongest_line_percent_of_area": null, "strongest_line_efficiency_1e-9_per_cm_per_sr": null, "total_efficiency_1e-9_per_cm_per_sr": null, "lines": [{"frequency_cm-1": 259, "symmetry": "Eg", "kinetic_energy_and_motion": "O 100%; stretches Ni–O"}, {"frequency_cm-1": 564, "symmetry": "A1g", "kinetic_energy_and_motion": "O 100%; stretches Ag–O and Ni–O"}], "optical_modes_by_where_symmetry_allows_them": {"Raman": "A1g + Eg", "infrared": "2A2u + 2Eu"}}, "ground_state": {"method": "r²SCAN+U", "program": "dft", "energy_above_hull_meV_per_atom": 0, "magnetic_order": "ferromagnetic"}, "notes_on_the_results": {"notes": ["In r²SCAN+U the crystal has no gap, so any laser would be in resonance.", "Its harmonic spectrum, by frozen waves, has a mode of 64i cm⁻¹ at q = (1/4, 0, 1), so the crystal may distort at 0 K, and all of this is for the undistorted structure. r²SCAN can invent an imaginary mode in a magnetic metal: in our test it gave a stable ferromagnet (hcp Co) a large one, in two programs.", "The remaining notes are on the crystal's structure and ground state.", "The crystal comes out as a metal with its U, which suits insulators: a U favours moments, and an order of charges or orbitals that would open a gap can be missed."]}, "run_times": {"this_property": ["r²SCAN+U finite-difference Γ-point phonons with their ground state (4 atoms, 5,324 k-points, spin-polarised): 4.4 min on 16 vCPUs (AMD EPYC)."]}}